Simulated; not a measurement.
{"formula": "KTe2O6", "space_group": "C2/m", "property": "band gap under pressure", "method": {"name": "r²SCAN, from cells of slightly less and more volume with the shape and atoms relaxed, at 0 K", "program": "dft", "known_error": "In our tests of r²SCAN on nine mostly stiff crystals without moments, the gap's dE/d ln V was on average 1.0 eV from the measured one and its dE/dP 7 meV per GPa, though a soft crystal's error per GPa can be many times that."}, "notes": ["The slopes leave out spin–orbit coupling, which can change them.", "The remaining notes are on the crystal's structure and ground state.", "The gap in r²SCAN is typically 20 to 30% too narrow, by our tests."], "caution": "Some of these results are doubtful; see the notes after them.", "structure": {"cell": {"a": 12.428, "b": 7.268, "c": 12.127, "beta": 106.7}, "sites": [["K", "4i", 0.0575, 0, 0.6865], ["K", "4i", 0.4092, 0, 0.8083], ["Te", "2a", 0, 0, 0], ["Te", "2d", 0, 0.5, 0.5], ["Te", "4e", 0.25, 0.25, 0], ["Te", "4f", 0.25, 0.25, 0.5], ["Te", "4i", 0.2375, 0, 0.2599], ["O", "4i", 0.0843, 0, 0.1597], ["O", "4i", 0.2401, 0, 0.5561], ["O", "4i", 0.3025, 0, -0.0019], ["O", "4i", 0.4964, 0, 0.3499], ["O", "8j", 0.0886, 0.1884, 0.9569], ["O", "8j", 0.1156, 0.2972, 0.5418], ["O", "8j", 0.1664, 0.1876, 0.3452], ["O", "8j", 0.2392, 0.2649, 0.8428]], "relaxed_in": "r²SCAN", "starting_structure": "a measured one from the Crystallography Open Database"}, "values": {"gap_slope_with_pressure_meV_per_GPa": null, "gap_slope_with_log_volume_eV": null, "least_direct_gap_slope_with_log_volume_eV": null, "hydrostatic_bulk_modulus_GPa": null}, "ground_state": {"method": "r²SCAN", "program": "dft", "energy_above_hull_meV_per_atom": 0, "band_gap_eV": 1.66, "band_gap_with_spin_orbit_eV": 1.66, "magnetic_order": "none"}, "notes_on_the_results": {"notes": ["Under pressure the structure rearranges, with atoms moving by up to 0.23 Å, so the numbers that follow may be far off, and don't count as results. With 2% less and more volume (steps of 0.02 in ln V), and the shape and atoms relaxed, the pressure changes by +1.21 and −1.53 GPa, which is a bulk modulus of 68.5 GPa. Each 1% of volume changes a by 0.33%, b by 0.18% and c by 0.61%, and the angles too. The r²SCAN gap changes by +122 meV when squeezed and by −34 meV when stretched. Those make no single slope. The squeezed side alone gives a dE/d ln V of −6.09 eV and the stretched side −1.71, and neither counts as a result. The least direct gap changes by +66 meV when squeezed and by −34 meV when stretched. Those make no single slope. The squeezed side alone gives a dE/d ln V of −3.32 eV and the stretched side −1.70, and neither counts as a result.", "Its elastic constants didn't settle whether the structure is mechanically stable, and these results are for it with its symmetry kept.", "The remaining notes are on the crystal's structure and ground state.", "Learned potentials relaxed some other structures of this formula and put them higher, and DFT didn't calculate them, so one may still be lower."]}, "run_times": {"this_property": ["r²SCAN relaxation in a fixed cell, 9 runs (36 atoms, 72 k-points): from 28 s (6 steps) to 2.1 min (9 steps) on 16 vCPUs, summing to 8.2 min.", "r²SCAN single point with band energies, 3 runs (36 atoms, 24 k-points): from 8 s to 18 s (both of those: bands at 15 k-points) on 16 vCPUs, summing to 38 s.", "Together these used 2.4 vCPU-hours."]}}